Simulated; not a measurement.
{"step": "HF* → F* + H*", "face": "TaSi₂(10-12)", "about": "Part of a network of reactions for the thermal atomic layer deposition of TaSi2 on itself. The slab was cut from the crystal at rev-vdW-DF2's lattice (a = 4.800, c = 6.586 Å), and is 7.6 Å thick, with its lowest 52% of atoms held and Si outermost. In rev-vdW-DF2 it had the lowest surface energy of 24 endings of 6 low-index faces that aren't polar, each in its smallest cell, at chemical potentials midway between those of the film's equilibria with its two neighbouring solids. In rev-vdW-DF2's tests of this slab with Cl, CO and an adatom, a finer k-mesh than the energies' moved an energy of adsorption by up to 0.009 eV (0.6%), a wider cell (where the site was the same) by 0.01 eV (0.7%), and more held layers by 0.06 eV (3.8%), where the percentages are of those energies' mean size.", "method": "Plane-wave PAW DFT in our DFT code. rev-vdW-DF2 made the structures and vibrations, from starts that learned potentials proposed, and r²SCAN+rVV10, optB88-vdW and RPBE are single points on those structures. optB88-vdW is close kin to rev-vdW-DF2, so their agreement shows little, and RPBE has no dispersion, so it binds large fragments too weakly. A star marks what is adsorbed. Each fragment is alone in its cell on a clean face, where a film that grows is crowded and rough. Energies are electronic, with no zero-point energy unless they say so. The slab is Ta27Si60, with its lowest 45 atoms held, in a cell of 1.53 nm² by 22.5 Å, with a dipole correction. Its k-mesh is 2×2 shifted for structures and 3×3 shifted for energies, which are extrapolated from a Gaussian smearing of 0.2 eV. Each energy had a search for lower electronic states. rev-vdW-DF2's also tested for a magnet, and the other methods have spin only where it found one. Wavenumbers are with the slab held still, so by the reduced mass the stretch of a bond to one of its atoms is too low, by up to about half where that atom is much the lighter. Reactants and products are each at their lowest found, and apart, from runs that aren't among those timed here. Free molecules and solids were relaxed in rev-vdW-DF2 too, in cells and meshes of their own, and each method has one cutoff for them and the slab. Atoms count as bonded within 1.22 times the sum of their covalent radii plus 0.1 Å, and hollows of different stacking aren't told apart.", "search": "The learned potential PET-MAD began 18 scans and 40 guesses with the bonds half made, and refined the lowest, which it also tried at 24 other places. Another learned potential climbed from 32 copies of the lowest tops. DFT tried 3 of the lowest paths, and a lower one may exist. Moves between sites and conformers are taken to be faster than the step. One calculator jumped between all these structures, which is the likely cause of any warning on its trajectory's energy.", "known_errors": ["Against 15 barriers of small molecules on Ru, Rh, Ir and NiAl, derived from measurements (three are those of functionals that match molecular beams, one of them RPBE), the mean absolute error was 0.41 eV (46% of the mean size) in rev-vdW-DF2, 0.50 (55%) in r²SCAN+rVV10, 0.35 (39%) in optB88-vdW and 0.16 (18%) in RPBE. On average rev-vdW-DF2 put the 7 from the gas 0.56 eV (77%) too low, the 5 splittings on the surface 0.29 eV (31%) too low and the 3 recombinations 0.28 eV (22%) too high. In rev-vdW-DF2, 29 differences between them of over 0.2 eV (0.87 on average) were 58% off, and 86% had the right sign. So rev-vdW-DF2 missed our pass mark (0.2 eV and 25%, with differences under 50% off and 85% right in sign). RPBE met it. Trends between faces are barely tested. No measured case had a halogen, a precursor or a large ligand, or was on Mo or a silicide.", "A random 162 steps were searched again on PET-MAD alone, about three times as hard and from another seed. In rev-vdW-DF2 its top was over 0.1 eV lower (about 14% of a typical barrier) in 24, and that much higher in 11. Only 10 of the lower ones were converged saddles that lead to the products, and those were at most 0.5 eV lower.", "As a test of the program alone, VASP made r²SCAN+rVV10 single points on the same structures for 1099 steps of smaller fragments without spin. Its barriers differed from our DFT code's by a mean 0.004 eV (0.6% of their mean size), and by at most 0.03."], "outcome": "The top is a saddle that was converged on DFT's forces, with a negative curvature along its mode. DFT relaxations from its two sides gave the structures before and after it. Those could stop at 0.05 eV/Å, so either may be a shelf and no true minimum.", "top_above_the_reactants_eV": {"rev-vdW-DF2": 0.17, "r²SCAN+rVV10": 0.14, "optB88-vdW": 0.16, "RPBE": 0.4, "range": "0.26 eV, 120% of their mean size (0.03 eV without RPBE)"}, "top_above_the_free_molecule_eV": {"rev-vdW-DF2": -0.05, "r²SCAN+rVV10": -0.09, "optB88-vdW": -0.08, "RPBE": 0.33, "range": "0.42 eV, 305% of their mean size (0.04 eV without RPBE)", "signs": "differ, but only by RPBE's"}, "reaction_energy_eV": {"rev-vdW-DF2": -1.34, "r²SCAN+rVV10": -1.49, "optB88-vdW": -1.38, "RPBE": -1.17, "range": "0.32 eV, 24% of their mean size (0.15 eV without RPBE)", "signs": "agree"}, "rates": {"about": "By transition-state theory, at kT/h over the highest in free energy of the top and the two sides, with no tunnelling, diffusion or count of equivalent paths. Where two fragments meet, a constant is per site, and is to be multiplied by both coverages. The adsorbate's atoms vibrate harmonically on a rigid slab, with imaginary modes and those under 50 cm⁻¹ raised to that, which understates the entropy of what is loosely bound.", "°C": [200, 300, 400], "forward": {"rev-vdW-DF2_zero_point_change_to_the_top_eV": -0.12, "rev-vdW-DF2_prefactor_over_the_top_at_300_°C_per_s": "1.8e+11", "log10_rate_constant_per_s": {"rev-vdW-DF2": [10.8, 10.8, 10.9], "r²SCAN+rVV10": [11.1, 11.1, 11.1], "optB88-vdW": [10.9, 10.9, 11.0], "RPBE": [8.3, 8.8, 9.2], "range": [2.8, 2.3, 1.9], "range_without_RPBE": [0.3, 0.3, 0.2]}}, "backward": {"rev-vdW-DF2_zero_point_change_to_the_top_eV": -0.08, "rev-vdW-DF2_prefactor_over_the_top_at_300_°C_per_s": "8.4e+12", "log10_rate_constant_per_s": {"rev-vdW-DF2": [-2.4, 0.3, 2.2], "r²SCAN+rVV10": [-3.6, -0.7, 1.4], "optB88-vdW": [-2.7, 0.1, 2.1], "RPBE": [-3.0, -0.2, 1.8], "range": [1.2, 1.0, 0.8], "range_without_RPBE": [1.2, 1.0, 0.8]}}, "from_the_gas": {"about": "Of an ideal gas that is trapped at every collision, and then either leaves or takes this step, on 15 sites a nm².", "collisions_per_site_and_s_at_10_Pa": [18000.0, 16000.0, 15000.0], "log10_chance_per_collision": {"rev-vdW-DF2": [-1.0, -1.2, -1.3], "r²SCAN+rVV10": [-0.6, -0.9, -1.0], "optB88-vdW": [-0.7, -0.9, -1.0], "RPBE": [-5.0, -4.5, -4.1], "range": [4.4, 3.6, 3.1], "range_without_RPBE": [0.4, 0.3, 0.3]}}}, "in_rev-vdW-DF2": {"apart": {"HF*": "no bond to the slab", "F*": "F to 1 Si", "H*": "H to 1 Si and 1 Ta"}, "along_the_path": {"before": {"eV_against_the_top_on_the_structures_mesh": -0.16, "parting_F1–H2_Å": 0.95, "bonded": "no bond to the slab"}, "top": {"eV_against_the_top_on_the_structures_mesh": 0.0, "parting_F1–H2_Å": 1.16, "bonded": "F to 1 Ta; H to 1 Si"}, "after": {"eV_against_the_top_on_the_structures_mesh": -1.07, "parting_F1–H2_Å": 2.42, "bonded": "F to 1 Ta; H to 1 Si"}}, "at_the_top": {"bonds_to_the_slab_Å": {"F1–Ta(s)": [2.27], "H2–Si(s)": [1.83]}, "own_bonds_Å": {"F1–H2": 1.16}, "bader_charge_e": -0.41, "bader_charges_e": {"F1": -0.72, "H2": 0.31}, "work_function_eV": {"clean": 4.94, "with_it": 5.04}, "d_band_centre_of_the_bonded_atoms_when_clean_eV": 0.61, "largest_move_of_a_slab_atom_Å": 0.17, "wavenumbers_cm-1": "844i 111 226 392 716 985", "structure_Å": "F1 0.00 0.00 1.07; H2 0.60 0.97 0.85; Ta(s) 0.40 -0.40 -1.13; Si(s) 1.34 2.19 -0.30"}}, "notes": ["No barrier was sought between the gas and its adsorbed state."], "run_times": ["a search for a fragment's poses with the learned potential PET-MAD (89 atoms): 133 s on 16 vCPUs (AMD EPYC).", "a search for a step's saddles with the learned potential PET-MAD (89 atoms): 616 s on 16 vCPUs (AMD EPYC).", "rev-vdW-DF2 search for a saddle and its ends in our DFT code, with the learned potential PET-MAD choosing the steps, 2 runs (89 atoms): 288 to 656 s each on 16 vCPUs (AMD EPYC).", "rev-vdW-DF2 relaxation of a slab in our DFT code (87 atoms): 36 s on 16 vCPUs (AMD EPYC).", "rev-vdW-DF2 single point on a slab in our DFT code, with a search for lower electronic states, 3 runs (87 to 89 atoms): 24 to 359 s each on 16 vCPUs (AMD EPYC, Intel Xeon).", "r²SCAN+rVV10 single point on a slab in our DFT code, with a search for lower electronic states, 2 runs (87 to 89 atoms): 109 to 135 s each on 16 vCPUs (AMD EPYC).", "optB88-vdW single point on a slab in our DFT code, with a search for lower electronic states, 2 runs (87 to 89 atoms): 45 to 60 s each on 16 vCPUs (AMD EPYC).", "RPBE single point on a slab in our DFT code, with a search for lower electronic states, 2 runs (87 to 89 atoms): 39 to 47 s each on 16 vCPUs (AMD EPYC).", "searches for saddles and their ends with a learned potential, and not DFT (89 atoms): 16 s on one shared H100.", "rev-vdW-DF2 force constants of an adsorbate by finite differences in our DFT code (89 atoms): 223 s on 16 vCPUs (AMD EPYC)."]}